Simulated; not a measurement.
{"series": "recombinative desorption, as the cover of the other sites changes (reaction: Br* + H* → HBr(g); crystal: Si; face: (001)-2×1 with rebonded SB steps; at two neighbouring rebonded atoms at a step's foot (Si–Br and Si–H))", "what_changes": "the cover of the other sites", "about": "These values are gathered from the members' own records, and the series may have further members that aren't given here. A pair of members is compared in the methods that have both. The methods disagree on it if two put it in opposite orders, each by more than any stated margin, and it's otherwise too close to tell if one is within that margin. Signs are counted likewise. A percentage is null where the mean size is within the margin. Agreement between methods doesn't show that they're right.", "quantities": [{"quantity": "the largest rise on the whole way from the reactants to the products, any desorption included, in eV", "methods_and_checks": [{"for": ["Cl"], "about": "Plane-wave PAW DFT on slabs in the DFT code, with no zero-point terms. A learned potential proposed the structures, r²SCAN+rVV10 converged them, and any other method is a single point on those. This sort of step missed our check against measurements. Against 6 measured barriers to the desorption of H₂ from Si, Ge and diamond, and of HCl and HBr from Ge, with zero-point terms added and the lowest of our mechanisms for each, r²SCAN+rVV10 was off by 0.33 eV on average (15% of their mean size), and too high in 4. On the same structures the error was 0.34 eV (15%) in HSE06-D3(BJ), 0.43 eV (19%) in rev-vdW-DF2, 0.49 eV (21%) in RPBE. Of 8 differences over 0.3 eV between those cases, r²SCAN+rVV10 had the right sign in 8, and was off by 0.63 eV (39%) on average. Most of the references rest on desorption peaks with an assumed prefactor, and are uncertain by about 15%. The largest misses, on diamond, are each for one mechanism. RPBE has no dispersion term, so can put a state that dispersion binds, as it does a large adsorbed molecule, far too high. The methods' agreement is therefore also counted without it. A value “on a cluster” is a hybrid's on the slab, corrected to the named method on a cluster that is cut from it, and so isn't independent of that hybrid's."}, {"for": ["H", "none"], "about": "Plane-wave PAW DFT on slabs in the DFT code, with no zero-point terms. A learned potential proposed the structures, r²SCAN+rVV10 converged them, and any other method is a single point on those. This sort of step missed our check against measurements. Against 6 measured barriers to the desorption of H₂ from Si, Ge and diamond, and of HCl and HBr from Ge, with zero-point terms added and the lowest of our mechanisms for each, r²SCAN+rVV10 was off by 0.33 eV on average (15% of their mean size), and too high in 4. On the same structures the error was 0.34 eV (15%) in HSE06-D3(BJ), 0.43 eV (19%) in rev-vdW-DF2, 0.49 eV (21%) in RPBE. Of 8 differences over 0.3 eV between those cases, r²SCAN+rVV10 had the right sign in 8, and was off by 0.63 eV (39%) on average. Most of the references rest on desorption peaks with an assumed prefactor, and are uncertain by about 15%. The largest misses, on diamond, are each for one mechanism. RPBE has no dispersion term, so can put a state that dispersion binds, as it does a large adsorbed molecule, far too high. The methods' agreement is therefore also counted without it."}], "members": [{"member": "Cl", "note": "Its own record lists a doubt.", "r²SCAN+rVV10": 3.21, "HSE06-D3(BJ)": 3.25, "rev-vdW-DF2": 3.14, "RPBE": 2.73}, {"member": "H", "note": "No saddle was found.", "r²SCAN+rVV10": 3.25, "HSE06-D3(BJ)": 3.28, "rev-vdW-DF2": 3.18, "RPBE": 2.82}, {"member": "none", "note": "Other bonds changed too, so its value isn't this step's."}], "agreement": {"margin": 0.03, "all methods but RPBE": {"on_each_member's_sign": {"agree": 2, "disagree": 0}, "on_each_pair's_order": {"agree": 0, "disagree": 0, "too_close_to_tell": 1}}, "all methods": {"on_each_member's_sign": {"agree": 2, "disagree": 0}, "on_each_pair's_order": {"agree": 0, "disagree": 0, "too_close_to_tell": 1}}, "HSE06-D3(BJ) against r²SCAN+rVV10": {"on_each_member's_sign": {"agree": 2, "disagree": 0}, "on_each_pair's_order": {"agree": 0, "disagree": 0, "too_close_to_tell": 1}, "mean_difference": 0.035, "mean_absolute_difference_as_percent_of_the_mean_size": 1.1, "mean_absolute_difference_in_changes_between_members_as_percent_of_their_mean_size": 25.0}, "rev-vdW-DF2 against r²SCAN+rVV10": {"on_each_member's_sign": {"agree": 2, "disagree": 0}, "on_each_pair's_order": {"agree": 1, "disagree": 0}, "mean_difference": -0.07, "mean_absolute_difference_as_percent_of_the_mean_size": 2.2, "mean_absolute_difference_in_changes_between_members_as_percent_of_their_mean_size": 0.0}, "RPBE against r²SCAN+rVV10": {"on_each_member's_sign": {"agree": 2, "disagree": 0}, "on_each_pair's_order": {"agree": 1, "disagree": 0}, "mean_difference": -0.455, "mean_absolute_difference_as_percent_of_the_mean_size": 14.1, "mean_absolute_difference_in_changes_between_members_as_percent_of_their_mean_size": 125.0}}}, {"quantity": "the reaction energy, in eV", "methods_and_checks": [{"for": ["Cl"], "about": "Plane-wave PAW DFT on slabs in the DFT code, with no zero-point terms. A learned potential proposed the structures, r²SCAN+rVV10 converged them, and any other method is a single point on those. This sort of step missed our check against measurements. Against 6 measured barriers to the desorption of H₂ from Si, Ge and diamond, and of HCl and HBr from Ge, with zero-point terms added and the lowest of our mechanisms for each, r²SCAN+rVV10 was off by 0.33 eV on average (15% of their mean size), and too high in 4. On the same structures the error was 0.34 eV (15%) in HSE06-D3(BJ), 0.43 eV (19%) in rev-vdW-DF2, 0.49 eV (21%) in RPBE. Of 8 differences over 0.3 eV between those cases, r²SCAN+rVV10 had the right sign in 8, and was off by 0.63 eV (39%) on average. Most of the references rest on desorption peaks with an assumed prefactor, and are uncertain by about 15%. The largest misses, on diamond, are each for one mechanism. RPBE has no dispersion term, so can put a state that dispersion binds, as it does a large adsorbed molecule, far too high. The methods' agreement is therefore also counted without it. A value “on a cluster” is a hybrid's on the slab, corrected to the named method on a cluster that is cut from it, and so isn't independent of that hybrid's."}, {"for": ["H", "none"], "about": "Plane-wave PAW DFT on slabs in the DFT code, with no zero-point terms. A learned potential proposed the structures, r²SCAN+rVV10 converged them, and any other method is a single point on those. This sort of step missed our check against measurements. Against 6 measured barriers to the desorption of H₂ from Si, Ge and diamond, and of HCl and HBr from Ge, with zero-point terms added and the lowest of our mechanisms for each, r²SCAN+rVV10 was off by 0.33 eV on average (15% of their mean size), and too high in 4. On the same structures the error was 0.34 eV (15%) in HSE06-D3(BJ), 0.43 eV (19%) in rev-vdW-DF2, 0.49 eV (21%) in RPBE. Of 8 differences over 0.3 eV between those cases, r²SCAN+rVV10 had the right sign in 8, and was off by 0.63 eV (39%) on average. Most of the references rest on desorption peaks with an assumed prefactor, and are uncertain by about 15%. The largest misses, on diamond, are each for one mechanism. RPBE has no dispersion term, so can put a state that dispersion binds, as it does a large adsorbed molecule, far too high. The methods' agreement is therefore also counted without it."}], "members": [{"member": "Cl", "note": "Its own record lists a doubt.", "r²SCAN+rVV10": 3.21, "HSE06-D3(BJ)": 3.25, "rev-vdW-DF2": 3.14, "RPBE": 2.73}, {"member": "H", "r²SCAN+rVV10": 3.25, "HSE06-D3(BJ)": 3.28, "rev-vdW-DF2": 3.18, "RPBE": 2.82}, {"member": "none", "note": "Other bonds changed too, so its value isn't this step's."}], "agreement": {"margin": 0.03, "all methods but RPBE": {"on_each_member's_sign": {"agree": 2, "disagree": 0}, "on_each_pair's_order": {"agree": 0, "disagree": 0, "too_close_to_tell": 1}}, "all methods": {"on_each_member's_sign": {"agree": 2, "disagree": 0}, "on_each_pair's_order": {"agree": 0, "disagree": 0, "too_close_to_tell": 1}}, "HSE06-D3(BJ) against r²SCAN+rVV10": {"on_each_member's_sign": {"agree": 2, "disagree": 0}, "on_each_pair's_order": {"agree": 0, "disagree": 0, "too_close_to_tell": 1}, "mean_difference": 0.035, "mean_absolute_difference_as_percent_of_the_mean_size": 1.1, "mean_absolute_difference_in_changes_between_members_as_percent_of_their_mean_size": 25.0}, "rev-vdW-DF2 against r²SCAN+rVV10": {"on_each_member's_sign": {"agree": 2, "disagree": 0}, "on_each_pair's_order": {"agree": 1, "disagree": 0}, "mean_difference": -0.07, "mean_absolute_difference_as_percent_of_the_mean_size": 2.2, "mean_absolute_difference_in_changes_between_members_as_percent_of_their_mean_size": 0.0}, "RPBE against r²SCAN+rVV10": {"on_each_member's_sign": {"agree": 2, "disagree": 0}, "on_each_pair's_order": {"agree": 1, "disagree": 0}, "mean_difference": -0.455, "mean_absolute_difference_as_percent_of_the_mean_size": 14.1, "mean_absolute_difference_in_changes_between_members_as_percent_of_their_mean_size": 125.0}}}]}